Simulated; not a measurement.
{"film": "Ir", "face": "Ir(111)", "precursor": "Ir(MeCp)(cod)", "co_reactants": ["HCOOH"], "abbreviations": {"MeCpH": "1-methylcyclopentadiene, C6H8", "MeCp": "methylcyclopentadienyl, C6H7", "cod": "1,5-cyclooctadiene, C8H12"}, "about": "A calculated cycle of thermal atomic layer deposition (ALD), in growth on one face of the film itself, so it says nothing of nucleation on another material. Its values are calculated, and use a measurement only where they say so. The precursor and the process may never have been tried, and volatility wasn't calculated. * marks an adsorbed species, (g) a gas and (s) a solid. Formulas show which atoms are joined, and no multiple bonds.", "caveat": "In rev-vdW-DF2's tests of this slab with Cl, CO and an adatom, a finer k-mesh than the energies' moved an energy of adsorption by up to 0.02 eV (1.0%), a wider cell (where the site was the same) by 0.05 eV (2.3%), and more held layers by 0.06 eV (2.9%), where the percentages are of those energies' mean size.", "series": ["Thermal ALD on Ir(111) with HCOOH, in which the metal's precursor changes", "Thermal ALD on Ir(111) from Ir(MeCp)(cod), in which the co-reactant changes", "Thermal ALD from Ir(MeCp)(cod) and HCOOH, in which the film or its face changes"], "conditions": "Ir(MeCp)(cod) at 10 Pa for 2 s, then HCOOH at 100 Pa for 10 s, each followed by 5 s in vacuum.", "method": {"slab": "The slab was cut from the crystal at rev-vdW-DF2's lattice (a = 3.859 Å), and is 11.1 Å thick, with its lowest 67% of atoms held.", "dft": "Plane-wave PAW DFT in our DFT code. Each adsorbed fragment and each step was calculated alone on a slab about 11 to 14 Å wide. Learned potentials proposed poses and paths, and rev-vdW-DF2 gave the structures and the adsorbates' harmonic vibrations. r²SCAN+rVV10, optB88-vdW and RPBE are single points on those. optB88-vdW is close kin to rev-vdW-DF2, so their agreement shows little. RPBE has no dispersion, and can leave a molecule unbound on those structures, which acts as a false barrier to its landing, so its kinetics means little for bulky precursors.", "network": "The steps were listed by rule: the loss of each ligand, the scissions of small fragments, chosen transfers of H and of ligands, and the ways to volatile products. A step outside that list may be faster. A metal complex or silane that any of our cycles doses is taken only in the pose in which it lands, even where a step makes it on the face. Some have a form that is lower by 0.2 to about 2 eV, so such a step can be far too slow. A larger ligand breaks down only by the one or two routes that a rough search with the learned potential PET-MAD found easiest, and takes H in one order. That choice matters: for one Ru precursor, adding other cycles' carbon fragments cut the growth 7 to 600 times, and the precursor's own deposition thousands of times.", "rates": "Harmonic transition-state theory, on the adsorbates' own modes less a saddle's lowest, with those under 50 cm⁻¹ raised to that, and ideal gases with their full entropy. There's no tunnelling, and equivalent paths count once. Diffusion and a molecule's landing in its adsorbed state are assumed to have no barrier. An atom joins or leaves a solid, with no barrier, as a bare adatom. On a flat face a lone one usually lies well above the solid, so the last ligand may leave more easily at a real step or island. A metal atom can also do so with one of the face's O, as at a kink, and in a further run with one halogen. Either can give etching, which may or may not be real. Where DFT's layers of a compound film's own elements, or of Al or Zn, gather into islands, atoms also pass straight between those and the solids, which can speed etching as well as growth, though a step's values are a lone adatom's. Other atoms first have to leave theirs.", "simulation": "Our own mean-field rate equations, with 15 sites a nm² and nothing fitted to measurements, ran from the clean face for up to 100 cycles. Residues can go on building up for thousands, so even a growth that isn't marked as still changing may later fall, or stop. By-products never return, one with a metal, Si or B but no C or H leaves no faster than its vapour pressure in that functional allows (where it isn't also a reactant, and the calculated solids and 100 Pa of O2 can make it up; RPBE's is often many powers of ten above the others', and can give false etching), and the face keeps its structure. In a cycle, residues stay on top and block the face, and a solid that their chemical potentials favour is only noted. The precursor was also run by itself, on the steps that all its cycles on this face share, and once more with its metal's carbides, nitrides, oxides and phosphides free to grow and one atomic layer of the film within reach. Any carbon of its own can also become graphite, with no barrier, in a third such run, and in no other. In those three its own O, and its N except on a nitride, are crowded as its other fragments are. No other solid has a surface of its own, so the model can miss the growth of an oxide that ends a real window. The cycles ended sooner only where they repeated exactly, or were very slow to integrate. Any others are marked as still changing if their deposit varied by over 5% plus 0.005 atoms a nm² in the last 30, unless they swing. A swing's mean can depend on the time steps. Bare foreign adatoms that are under 1e-20 a site name no solid, unless the face also holds islands of them, or bare carbon chains.", "crowding": "A fragment's binding weakens as in DFT's layers of it, or of one with the same two or more atoms other than H, and steeply beyond the densest, which a small cell can make too sharp for a large ligand. Any other, and NH3, is raised by the layer's spreading pressure times its van der Waals footprint, and if it's volatile by at most its binding. Any attraction in DFT's layers is left out, unless single atoms gather into islands. A gas with a calculated vapour pressure counts as volatile above 1e-4 Pa, a sharp switch that can itself start or stop the growth. Only this cycle's own layers lend their curves, so another cycle on this face may crowd the same fragment differently. A molecule that may lie on top of the layer takes almost no room, so one that evaporates slowly can pile up past a layer. A metal complex's saddle is raised as its reactants are, and any other by the mean of its two sides. There are no hydrogen bonds between unlike species, so NH3 and H2O are hindered too much. In 5678 of our rev-vdW-DF2 calculations of a fragment or a saddle in a layer of another, made after this rule was chosen, the mean rise was 0.52 eV, and 0.80 eV by this rule, whose mean error was 0.50 eV (77% of the rises' mean size). 40% of those layers were of O, CO, Cl or F, and 75% on pure metals. A full layer can jam, since a step's products need their whole size in it, which can give a false lack of growth. Growth can be very sensitive to those sizes: making one residue 7% smaller cut one cycle's a hundredfold, and giving fragments that differ only in H their own sizes, in place of one, moved some onsets by over 200 K, in several functionals alike. The model also assumes that H crowds only H, that bare metal atoms crowd only each other, that a co-reactant's own O, N, halogen, Si, B, Al or Zn species crowd only each other (but for O beside a halide or oxide precursor), and that all the rest crowd each other. In DFT's layers those groups do crowd each other. The assumption stands in for a real layer's defects and for reactions on top of it, so the groups' amounts can add up to more than a real face holds. One further run has a single group. Where a layer was calculated in two cells, and its lone fragment binds more strongly in the wider one than in the narrower, that gain counts as part of the crowding here, also for the fragments that take its curve, and so isn't in the printed steps."}, "checks_against_measurements": ["This model missed our pass mark against published processes (70% of each outcome right, and temperatures within 50 K, better than guessing their median and 75% in order). So did an earlier version, whose cases guided its changes. It ran at its own doses, on flat faces, and is fitted to no case, but wasn't built blind to any. Growth counted, self-limited or not, at any temperature that the paper tried, unless one foreign solid stayed favoured. The figures are rev-vdW-DF2's. Its new cases are too few for a pass. Of 6 processes that grew the metal, it grew it in 3, but all of those are just old cases with one more dose. In 6 that grew an oxide or a nitride, it grew no metal, but nothing else either. For 7 precursors, its temperatures of decomposition were a mean 219 K from the published ones (42% of the absolute temperature; +162 K with its sign), or 120 K (23%; +40 K) if their carbon can become graphite, against 85 K for guessing their median. Many of the published ones are only upper bounds, and one is disputed. On the old cases, which are no test of the changes, it grew the metal in 19 of the 24 that did (RPBE in 4, and rev-vdW-DF2 in 2 if every adsorbate crowds every other), and wrongly in 3 of the 11 that didn't. It was off by 78 K (16%; +58 K) in 18 lowest reported temperatures of growth, against 47 K for guessing, and by 267 K (50%; +255 K) in 8 of decomposition, or 126 K (24%; +37 K) with graphite, against 86 K. Temperatures outside 50 to 650 °C count as those ends, and without graphite 9 of the 15 precursors didn't decompose below 650 °C. Most of the processes that grew the metal burn the ligands of Ru, Rh or Ir, and none confirms the model's growth from a chloride, or of a silicide or an aluminide.", "Against the tabulated enthalpies of 26 whole reactions of 12 precursors (halides, carbonyls and RuO₄), for each molecule of precursor, the mean absolute error was 1.57 eV (47% of the mean size) in rev-vdW-DF2, 1.59 (47%) in r²SCAN+rVV10, 1.94 (57%) in optB88-vdW and 1.76 (52%) in RPBE. Every one was too far uphill in every method, so the methods' spread doesn't show this error. VASP repeated three of them in all but RPBE, and was a further 0.05 to 0.36 eV uphill (2% to 13% of the error). In rev-vdW-DF2, 93 differences between them of over 0.3 eV (5.1 on average) were 15% off, and 95% had the right sign. So rev-vdW-DF2 missed our pass mark (0.5 eV and 15%). For 3 that burn two precursors' ligands, the mean absolute error was 5.53 eV (8.9% of the mean size) in rev-vdW-DF2, 4.46 (7.1%) in r²SCAN+rVV10, 5.67 (9.1%) in optB88-vdW and 4.88 (7.8%) in RPBE. So rev-vdW-DF2 missed our pass mark (the same).", "Against 15 barriers of small molecules on Ru, Rh, Ir and NiAl, derived from measurements (three are those of functionals that match molecular beams, one of them RPBE), the mean absolute error was 0.41 eV (46% of the mean size) in rev-vdW-DF2, 0.50 (55%) in r²SCAN+rVV10, 0.35 (39%) in optB88-vdW and 0.16 (18%) in RPBE. On average rev-vdW-DF2 put the 7 from the gas 0.56 eV (77%) too low, the 5 splittings on the surface 0.29 eV (31%) too low and the 3 recombinations 0.28 eV (22%) too high. In rev-vdW-DF2, 29 differences between them of over 0.2 eV (0.87 on average) were 58% off, and 86% had the right sign. So rev-vdW-DF2 missed our pass mark (0.2 eV and 25%, with differences under 50% off and 85% right in sign). RPBE met it. Trends between faces are barely tested. No measured case had a halogen, a precursor or a large ligand, or was on Mo or a silicide.", "Against 9 binding energies of H, O and small molecules on Ru, Rh and Ir, derived from measurements, the mean absolute error was 0.33 eV (29% of the mean size) in rev-vdW-DF2, 0.49 (43%) in r²SCAN+rVV10, 0.33 (29%) in optB88-vdW and 0.29 (25%) in RPBE. In rev-vdW-DF2, all of them were too strong. RPBE's error is mostly that of NH₃ and two alkanes, which it binds too weakly or not at all. In rev-vdW-DF2, 7 differences between them of over 0.2 eV (0.61 on average) were 25% off, and 100% had the right sign. So rev-vdW-DF2 missed our pass mark (0.2 eV and 25%, with differences under 50% off and 85% right in sign). Trends between faces are barely tested. No measured case had a halogen, a precursor or a large ligand, or was on Mo or a compound."], "this_network": {"fragments": 86, "steps": {"with a saddle": 118, "with no saddle on their lowest proposed path": 1, "with an estimated top": 3}, "layers": 13}, "how_steps_are_given": "Each functional's list is the reaction energy and the barrier (electronic, in eV), and log10 of the rate constant per second at 200, 300 and 400 °C. All are for the bare face, and count from reactants that lie apart, so crowding changes them. A rate is the constant times each reactant's coverage, and a landing's is for one site at its dose's pressure. The bonds and the prefactor are rev-vdW-DF2's, and the prefactor goes with the electronic barrier at 300 °C. The lists of fastest steps rank only scissions, chosen transfers and desorption, and not additions or most other reverse steps, which may be faster.", "cycle": {"simulation": "rev-vdW-DF2's at 525 °C", "outcome": "self-limited growth", "its last cycle's balance for each Ir atom, to two figures, without traces but with side reactions, which an endless supply of gas can make huge": "Ir(MeCp)(cod)(g) + 980000 HCOOH(g) → Ir(s) + 970000 CO2(g) + 9300 CO(g) + 970000 H2(g) + 9200 H2O(g)", "route": "One closed route along that cycle's net flows, for one unit of Ir. Others run beside it, so its net reaction needn't be the balance.", "net": {"reaction": "Ir(MeCp)(cod)(g) + 14 HCOOH(g) → Ir(s) + 28 CO(g) + 47/2 H2(g)", "electronic energy, and free energy at 200, 300 and 400 °C with each gas at 1 bar, in eV": {"rev-vdW-DF2": [34.71, 4.19, -0.89, -6.01], "r²SCAN+rVV10": [37.84, 7.32, 2.24, -2.88], "optB88-vdW": [32.23, 1.71, -3.37, -8.49], "RPBE": [29.36, -1.16, -6.24, -11.36]}, "agreement": "The functionals disagree on the sign at 300 °C, where they differ by up to 8.48 eV, or 266% of its mean size.", "by_other_methods": {"about": "Enthalpy at 298 K, partly from measurement. The gases and the solid's free atoms are in each method, in Gaussians, with rev-vdW-DF2's vibrations. The atoms condense by their elements' measured enthalpies of sublimation (CRC Handbook, 2000), and a compound forms from its elements in rev-vdW-DF2. It has no spin–orbit coupling, whose lowering of a heavy atom would put deposition further downhill. No rate or simulation uses it. Against the tabulated enthalpies of 12 reductions of gaseous halides and oxides by H₂, the mean absolute error was 0.46 eV (20% of the mean size) in ωB97M-V, 0.55 (23%) in ωB97M(2) and 0.35 (15%) in CCSD(T). So ωB97M-V missed our pass mark (0.5 eV and 15%). On the 26 reactions by which the slabs' methods were checked, the mean absolute error was 0.72 eV (21% of the mean size) in ωB97M-V, 0.85 (25%) in ωB97M(2) and 0.32 (9.4%) in CCSD(T). On the 3 that burn ligands, the mean absolute error was 1.68 eV (2.7% of the mean size) in ωB97M-V, 1.68 (2.7%) in ωB97M(2) and 0.32 (2.1%) in CCSD(T) (on the 1 that gave a value). No scored case had Rh or Ir.", "enthalpy_at_25_°C_eV": {"CCSD(T)": 20.51, "ωB97M-V": 22.46, "ωB97M(2)": 22.25}}}, "doses": [{"dose": "Ir(MeCp)(cod)", "sum": "Ir(MeCp)(cod)(g) → Ir(s) + CCHCHCHC* + 9/4 CCHCHC* + 23/4 H2(g)", "steps": [{"step": "Ir(MeCp)(cod)(g) → Ir(MeCp)(cod)*", "rev-vdW-DF2": [-1.29, 0.0, 3.6, 3.6, 3.5], "r²SCAN+rVV10": [-1.65, 0.0, 3.6, 3.6, 3.5], "optB88-vdW": [-1.37, 0.0, 3.6, 3.6, 3.5], "RPBE": [0.44, 0.44, -6.0, -5.1, -4.5]}, {"step": "Ir(MeCp)(cod)* → Ir(cyclo[CCH2CH2CHCHCH2CH2CH])(MeCp)* + H*", "note": "Its lowest proposed path had no saddle. Any further barrier is the height of a pose on that path over the lowest one.", "rev-vdW-DF2": [-2.64, 10.0, 10.4, 10.7], "r²SCAN+rVV10": [-3.0, 0.13, 12.0, 12.0, 12.1], "optB88-vdW": [-2.48, 0.55, 7.5, 8.3, 8.9], "RPBE": [-1.18, 1.57, -3.4, -0.6, 1.3], "log10_prefactor": 13.1}, {"step": "Ir(cyclo[CCH2CH2CHCHCH2CH2CH])(MeCp)* → Ir(MeCp)* + cyclo[CCH2CH2CHCHCH2CH2CH]*", "note": "Its top isn't a converged saddle, but is held where a learned potential's was.", "rev-vdW-DF2": [0.08, 1.78, -4.5, -1.2, 1.1], "r²SCAN+rVV10": [0.06, 1.84, -5.1, -1.7, 0.7], "optB88-vdW": [0.09, 1.72, -3.8, -0.7, 1.6], "RPBE": [-0.41, 1.53, -1.9, 0.9, 2.9], "log10_prefactor": 14.4}, {"step": "cyclo[CCH2CH2CHCHCH2CH2CH]* → cyclo[CCH2CH2CHCCH2CH2CH]* + H*", "rev-vdW-DF2": [-0.47, 0.14, 12.6, 12.7, 12.7], "r²SCAN+rVV10": [-0.57, 0.07, 13.0, 13.1, 13.1], "optB88-vdW": [-0.37, 0.25, 11.4, 11.7, 11.8], "RPBE": [-0.28, 0.3, 10.9, 11.2, 11.5], "bonds_at_the_saddle": "C–H 1.40 Å", "log10_prefactor": 13.9}, {"step": "cyclo[CCH2CH2CHCCH2CH2CH]* → cyclo[CCH2CH2CHCCHCH2CH]* + H*", "rev-vdW-DF2": [-0.38, 0.32, 10.5, 11.0, 11.3], "r²SCAN+rVV10": [-0.43, 0.3, 10.7, 11.1, 11.4], "optB88-vdW": [-0.33, 0.41, 9.6, 10.2, 10.7], "RPBE": [-0.3, 0.4, 9.7, 10.3, 10.7], "bonds_at_the_saddle": "C–H 1.51 Å", "log10_prefactor": 13.8}, {"step": "cyclo[CCH2CH2CHCCHCH2CH]* → cyclo[CCCH2CH2CCHCH2CH]* + H*", "rev-vdW-DF2": [-0.29, 0.32, 10.6, 11.1, 11.4], "r²SCAN+rVV10": [-0.42, 0.21, 11.7, 12.0, 12.2], "optB88-vdW": [-0.24, 0.41, 9.7, 10.3, 10.8], "RPBE": [-0.27, 0.36, 10.2, 10.8, 11.2], "bonds_at_the_saddle": "C–H 1.46 Å", "log10_prefactor": 13.9}, {"step": "cyclo[CCCH2CH2CCHCH2CH]* → cyclo[CCCH2CH2CCCH2CH]* + H*", "rev-vdW-DF2": [-0.07, 0.69, 6.9, 8.0, 8.8], "r²SCAN+rVV10": [-0.18, 0.62, 7.6, 8.6, 9.3], "optB88-vdW": [-0.02, 0.77, 6.0, 7.3, 8.2], "RPBE": [-0.04, 0.74, 6.3, 7.5, 8.4], "bonds_at_the_saddle": "C–H 1.39 Å", "log10_prefactor": 14.0}, {"step": "cyclo[CCCH2CH2CCCH2CH]* → CCH2CH2CCCH2CHC*", "rev-vdW-DF2": [-0.8, 1.03, 2.8, 4.6, 5.9], "r²SCAN+rVV10": [-0.93, 1.01, 2.9, 4.7, 6.0], "optB88-vdW": [-0.78, 1.07, 2.3, 4.3, 5.6], "RPBE": [-0.93, 1.03, 2.8, 4.6, 5.9], "bonds_at_the_saddle": "C–C 1.93 Å", "log10_prefactor": 13.6}, {"step": "CCH2CH2CCCH2CHC* → CCH2CH2CCCHCHC* + H*", "rev-vdW-DF2": [0.07, 1.09, 3.6, 5.4, 6.6], "r²SCAN+rVV10": [0.11, 1.2, 2.4, 4.3, 5.7], "optB88-vdW": [0.02, 1.11, 3.4, 5.1, 6.4], "RPBE": [0.02, 1.12, 3.2, 5.0, 6.3], "bonds_at_the_saddle": "C–H 1.46 Å", "log10_prefactor": 14.9}, {"step": "CCH2CH2CCCHCHC* → CCH2CH2C* + CCHCHC*", "rev-vdW-DF2": [-0.35, 1.54, -2.4, 0.3, 2.3], "r²SCAN+rVV10": [-0.51, 1.61, -3.2, -0.3, 1.7], "optB88-vdW": [-0.17, 1.6, -3.1, -0.3, 1.8], "RPBE": [-0.23, 1.59, -3.0, -0.1, 1.9], "bonds_at_the_saddle": "C–C 1.94 Å", "log10_prefactor": 13.9}, {"step": "Ir(MeCp)* → Ir(cyclo[C(CH2)CHCHCHCH])* + H*", "rev-vdW-DF2": [0.12, 0.96, 3.4, 4.9, 6.0], "r²SCAN+rVV10": [0.01, 1.03, 2.7, 4.4, 5.5], "optB88-vdW": [0.18, 0.98, 3.2, 4.8, 5.9], "RPBE": [0.49, 1.1, 1.9, 3.7, 5.0], "bonds_at_the_saddle": "C–H 1.94 Å", "log10_prefactor": 13.4}, {"step": "Ir(cyclo[C(CH2)CHCHCHCH])* → Ir* + cyclo[C(CH2)CHCHCHCH]*", "rev-vdW-DF2": [0.07, 1.01, 1.9, 3.5, 4.7], "r²SCAN+rVV10": [0.05, 1.06, 1.4, 3.1, 4.4], "optB88-vdW": [0.14, 1.14, 0.5, 2.4, 3.8], "RPBE": [0.63, 1.66, -5.0, -2.1, -0.1], "bonds_at_the_saddle": "Ir–C 2.20 Å", "log10_prefactor": 12.5}, {"step": "cyclo[C(CH2)CHCHCHCH]* → cyclo[C(CH)CHCHCHCH]* + H*", "rev-vdW-DF2": [0.59, 1.1, 2.6, 4.4, 5.7], "r²SCAN+rVV10": [0.54, 1.11, 2.6, 4.4, 5.7], "optB88-vdW": [0.68, 1.21, 1.4, 3.4, 4.9], "RPBE": [0.67, 1.19, 1.7, 3.7, 5.1], "bonds_at_the_saddle": "C–H 1.51 Å", "log10_prefactor": 14.1}, {"step": "cyclo[C(CH)CHCHCHCH]* → cyclo[C(C)CHCHCHCH]* + H*", "rev-vdW-DF2": [0.02, 0.63, 7.7, 8.7, 9.4], "r²SCAN+rVV10": [-0.04, 0.61, 8.0, 8.9, 9.6], "optB88-vdW": [0.08, 0.71, 6.9, 8.0, 8.8], "RPBE": [0.07, 0.69, 7.1, 8.2, 9.0], "bonds_at_the_saddle": "C–H 1.49 Å", "log10_prefactor": 14.3}, {"step": "cyclo[C(C)CHCHCHCH]* → cyclo[C(C)CCHCHCH]* + H*", "rev-vdW-DF2": [0.34, 0.98, 4.6, 6.3, 7.4], "r²SCAN+rVV10": [0.34, 1.02, 4.2, 5.9, 7.1], "optB88-vdW": [0.28, 0.96, 4.9, 6.5, 7.6], "RPBE": [0.17, 0.84, 6.1, 7.5, 8.5], "bonds_at_the_saddle": "C–H 1.47 Å", "log10_prefactor": 14.9}, {"step": "cyclo[C(C)CCHCHCH]* → CCHCHCHCC*", "rev-vdW-DF2": [-0.29, 0.95, 4.1, 5.8, 7.0], "r²SCAN+rVV10": [-0.3, 1.03, 3.2, 5.1, 6.4], "optB88-vdW": [-0.37, 0.93, 4.3, 6.0, 7.2], "RPBE": [-0.51, 0.8, 5.7, 7.1, 8.2], "bonds_at_the_saddle": "C–C 1.96 Å", "log10_prefactor": 14.2}, {"step": "CCHCHCHCC* → CCHCHCHC* + C*", "rev-vdW-DF2": [-0.56, 0.9, 4.0, 5.6, 6.7], "r²SCAN+rVV10": [-0.75, 0.92, 3.8, 5.4, 6.6], "optB88-vdW": [-0.4, 1.0, 3.0, 4.8, 6.0], "RPBE": [-0.23, 1.04, 2.5, 4.4, 5.7], "bonds_at_the_saddle": "C–C 1.92 Å", "log10_prefactor": 13.5}, {"step": "CCH2CH2C* → CCH2CHC* + H*", "rev-vdW-DF2": [0.28, 0.99, 3.7, 5.4, 6.5], "r²SCAN+rVV10": [0.16, 0.93, 4.4, 5.9, 6.9], "optB88-vdW": [0.35, 1.08, 2.8, 4.6, 5.9], "RPBE": [0.43, 1.15, 2.1, 4.0, 5.3], "bonds_at_the_saddle": "C–H 1.63 Å", "log10_prefactor": 14.1}, {"step": "CCH2CHC* → CCHCHC* + H*", "rev-vdW-DF2": [-0.14, 0.8, 5.8, 7.1, 8.0], "r²SCAN+rVV10": [-0.23, 0.75, 6.4, 7.6, 8.4], "optB88-vdW": [-0.08, 0.9, 4.8, 6.2, 7.3], "RPBE": [-0.02, 0.93, 4.5, 6.0, 7.0], "bonds_at_the_saddle": "C–H 1.47 Å", "log10_prefactor": 14.1}, {"step": "C* + H* → CH*", "times": "1/2", "rev-vdW-DF2": [-0.47, 0.63, 6.5, 7.6, 8.4], "r²SCAN+rVV10": [-0.37, 0.68, 6.0, 7.2, 8.1], "optB88-vdW": [-0.5, 0.66, 6.2, 7.3, 8.2], "RPBE": [-0.54, 0.62, 6.6, 7.7, 8.5], "bonds_at_the_saddle": "C–H 1.53 Å", "log10_prefactor": 13.2}, {"step": "CH* + C* → CHC*", "times": "1/4", "rev-vdW-DF2": [0.72, 1.44, -2.3, 0.4, 2.3], "r²SCAN+rVV10": [0.79, 1.53, -3.2, -0.4, 1.6], "optB88-vdW": [0.68, 1.41, -2.0, 0.6, 2.5], "RPBE": [0.65, 1.41, -2.0, 0.7, 2.5], "bonds_at_the_saddle": "C–C 2.29 Å", "log10_prefactor": 13.0}, {"step": "CHC* + CH* → CHCHC*", "times": "1/4", "rev-vdW-DF2": [0.0, 1.27, -0.5, 1.8, 3.4], "r²SCAN+rVV10": [0.08, 1.4, -1.9, 0.7, 2.5], "optB88-vdW": [-0.05, 1.25, -0.3, 2.0, 3.6], "RPBE": [-0.01, 1.27, -0.6, 1.8, 3.4], "bonds_at_the_saddle": "C–C 2.00 Å", "log10_prefactor": 13.0}, {"step": "CHCHC* + C* → CCHCHC*", "times": "1/4", "rev-vdW-DF2": [-0.53, 1.12, 1.2, 3.2, 4.7], "r²SCAN+rVV10": [-0.42, 1.27, -0.4, 1.9, 3.6], "optB88-vdW": [-0.54, 1.12, 1.2, 3.3, 4.7], "RPBE": [-0.57, 1.12, 1.2, 3.3, 4.7], "bonds_at_the_saddle": "C–C 2.13 Å", "log10_prefactor": 13.1}, {"step": "2 H* → H2*", "times": "23/4", "rev-vdW-DF2": [0.96, 1.01, 4.0, 6.0, 7.3], "r²SCAN+rVV10": [1.18, 1.19, 2.2, 4.4, 6.0], "optB88-vdW": [0.88, 0.95, 4.7, 6.5, 7.8], "RPBE": [0.77, 0.93, 4.9, 6.7, 7.9], "bonds_at_the_saddle": "H–H 0.76 Å", "log10_prefactor": 14.9}, {"step": "H2* → H2(g)", "times": "23/4", "rev-vdW-DF2": [0.05, 0.05, 11.1, 11.0, 11.0], "r²SCAN+rVV10": [0.06, 0.06, 11.0, 10.9, 10.9], "optB88-vdW": [0.06, 0.06, 11.0, 10.9, 10.9], "RPBE": [-0.02, 0.0, 11.8, 11.6, 11.5], "log10_prefactor": 11.4}, {"step": "Ir* → Ir(s)", "reaction_energy_eV": {"rev-vdW-DF2": -1.83, "r²SCAN+rVV10": -1.93, "optB88-vdW": -1.73, "RPBE": -1.72}}]}, {"dose": "HCOOH", "sum": "CCHCHCHC* + 9/4 CCHCHC* + 14 HCOOH(g) → 28 CO(g) + 71/4 H2(g)", "steps": [{"step": "CCHCHCHC* → CHCHCHC* + C*", "rev-vdW-DF2": [0.59, 1.66, -4.9, -1.9, 0.2], "r²SCAN+rVV10": [0.45, 1.64, -4.8, -1.8, 0.3], "optB88-vdW": [0.71, 1.67, -5.1, -2.1, 0.1], "RPBE": [0.73, 1.72, -5.6, -2.5, -0.3], "bonds_at_the_saddle": "C–C 2.58 Å", "log10_prefactor": 12.6}, {"step": "CHCHCHC* → CHCHC* + CH*", "rev-vdW-DF2": [-0.22, 0.89, 4.4, 6.0, 7.1], "r²SCAN+rVV10": [-0.3, 0.92, 4.0, 5.7, 6.8], "optB88-vdW": [-0.18, 0.94, 3.8, 5.5, 6.7], "RPBE": [-0.19, 0.93, 3.9, 5.6, 6.7], "bonds_at_the_saddle": "C–C 1.95 Å", "log10_prefactor": 13.7}, {"step": "CCHCHC* → CHCHC* + C*", "times": "9/4", "rev-vdW-DF2": [0.53, 1.65, -3.9, -0.9, 1.2], "r²SCAN+rVV10": [0.42, 1.69, -4.3, -1.3, 0.9], "optB88-vdW": [0.54, 1.65, -4.0, -0.9, 1.2], "RPBE": [0.57, 1.69, -4.3, -1.2, 0.9], "bonds_at_the_saddle": "C–C 2.13 Å", "log10_prefactor": 13.6}, {"step": "HCOOH(g) → HCOOH*", "times": "14", "rev-vdW-DF2": [-0.74, 0.0, 5.1, 5.0, 5.0], "r²SCAN+rVV10": [-0.96, 0.0, 5.1, 5.0, 5.0], "optB88-vdW": [-0.75, 0.0, 5.1, 5.0, 5.0], "RPBE": [-0.06, 0.0, 1.6, 1.7, 1.7]}, {"step": "CHCHC* → CHC* + CH*", "times": "13/4", "rev-vdW-DF2": [0.0, 1.27, 0.6, 2.9, 4.5], "r²SCAN+rVV10": [-0.08, 1.32, 0.2, 2.5, 4.1], "optB88-vdW": [0.05, 1.3, 0.4, 2.7, 4.3], "RPBE": [0.01, 1.29, 0.5, 2.8, 4.4], "bonds_at_the_saddle": "C–C 2.00 Å", "log10_prefactor": 14.1}, {"step": "HCOOH* → HCO* + OH*", "times": "14", "rev-vdW-DF2": [0.11, 0.39, 7.9, 8.6, 9.0], "r²SCAN+rVV10": [0.0, 0.32, 8.6, 9.2, 9.6], "optB88-vdW": [0.12, 0.39, 7.9, 8.5, 9.0], "RPBE": [0.38, 0.68, 4.8, 6.0, 6.9], "bonds_at_the_saddle": "C–O 1.95 Å", "log10_prefactor": 12.0}, {"step": "CHC* → CH* + C*", "times": "13/4", "rev-vdW-DF2": [-0.72, 0.72, 5.1, 6.4, 7.3], "r²SCAN+rVV10": [-0.79, 0.73, 5.1, 6.4, 7.3], "optB88-vdW": [-0.68, 0.74, 5.0, 6.3, 7.2], "RPBE": [-0.65, 0.76, 4.8, 6.1, 7.1], "bonds_at_the_saddle": "C–C 2.29 Å", "log10_prefactor": 12.8}, {"step": "CH* + OH* → CHOH*", "times": "15/2", "rev-vdW-DF2": [0.32, 0.92, 3.3, 5.1, 6.3], "r²SCAN+rVV10": [0.46, 1.02, 2.3, 4.2, 5.5], "optB88-vdW": [0.25, 0.87, 3.8, 5.5, 6.6], "RPBE": [0.06, 0.84, 4.1, 5.7, 6.8], "bonds_at_the_saddle": "C–O 2.06 Å", "log10_prefactor": 13.1}, {"step": "CHOH* → HCO* + H*", "times": "15/2", "rev-vdW-DF2": [-0.3, 0.39, 10.2, 10.6, 11.0], "r²SCAN+rVV10": [-0.4, 0.44, 9.7, 10.2, 10.6], "optB88-vdW": [-0.29, 0.4, 10.1, 10.6, 10.9], "RPBE": [-0.14, 0.45, 9.6, 10.1, 10.5], "bonds_at_the_saddle": "O–H 1.40 Å", "log10_prefactor": 14.1}, {"step": "HCO* → CO* + H*", "times": "43/2", "rev-vdW-DF2": [-1.07, 0.51, 8.8, 9.6, 10.2], "r²SCAN+rVV10": [-1.16, 0.61, 7.7, 8.8, 9.5], "optB88-vdW": [-1.07, 0.5, 8.9, 9.7, 10.3], "RPBE": [-1.24, 0.36, 10.4, 10.9, 11.3], "bonds_at_the_saddle": "C–H 1.18 Å", "log10_prefactor": 14.1}, {"step": "OH* + C* → COH*", "times": "13/2", "rev-vdW-DF2": [-0.81, 0.9, 3.6, 5.3, 6.5], "r²SCAN+rVV10": [-0.68, 1.03, 2.3, 4.2, 5.5], "optB88-vdW": [-0.81, 0.89, 3.7, 5.4, 6.6], "RPBE": [-1.01, 0.8, 4.7, 6.2, 7.2], "bonds_at_the_saddle": "C–O 2.12 Å", "log10_prefactor": 13.2}, {"step": "COH* → CO* + H*", "times": "13/2", "rev-vdW-DF2": [-0.7, 1.08, 2.9, 4.6, 5.8], "r²SCAN+rVV10": [-0.79, 1.15, 2.1, 4.0, 5.3], "optB88-vdW": [-0.8, 1.11, 2.5, 4.3, 5.6], "RPBE": [-0.86, 1.13, 2.3, 4.1, 5.4], "bonds_at_the_saddle": "O–H 1.33 Å", "log10_prefactor": 14.1}, {"step": "CO* → CO(g)", "times": "28", "rev-vdW-DF2": [2.18, 2.18, -6.5, -2.7, 0.0], "r²SCAN+rVV10": [2.43, 2.43, -9.2, -4.8, -1.8], "optB88-vdW": [2.13, 2.13, -6.0, -2.3, 0.4], "RPBE": [1.8, 1.8, -2.5, 0.7, 2.9], "log10_prefactor": 16.5}, {"step": "2 H* → H2*", "times": "71/4", "values": "as above"}, {"step": "H2* → H2(g)", "times": "71/4", "values": "as above"}]}]}, "competing_reactions": {"fastest_steps_of_each_reactant_and_ligand": {"Ir(MeCp)(cod)*": [{"step": "Ir(MeCp)(cod)* → Ir(cyclo[CCH2CH2CHCHCH2CH2CH])(MeCp)* + H*", "values": "as above"}, {"step": "Ir(MeCp)(cod)* → Ir(cyclo[C(CH2)CHCHCHCH])(cod)* + H*", "rev-vdW-DF2": [-2.85, 0.61, 6.8, 7.9, 8.7], "r²SCAN+rVV10": [-3.22, 0.57, 7.2, 8.2, 8.9], "optB88-vdW": [-2.68, 0.7, 5.8, 7.1, 8.0], "RPBE": [-1.47, 0.61, 6.7, 7.9, 8.6], "bonds_at_the_saddle": "C–H 1.43 Å", "log10_prefactor": 13.2}, {"step": "Ir(MeCp)(cod)* → Ir(MeCp)(cod)(g)", "rev-vdW-DF2": [1.29, 1.29, 4.1, 6.5, 8.2], "r²SCAN+rVV10": [1.65, 1.65, 0.3, 3.4, 5.6], "optB88-vdW": [1.37, 1.37, 3.3, 5.9, 7.6], "RPBE": [-0.44, 0.0, 13.0, 13.1, 13.1], "log10_prefactor": 17.9}], "HCOOH*": [{"step": "HCOOH* → HCOO* + H*", "rev-vdW-DF2": [-0.62, 0.39, 10.0, 10.5, 10.9], "r²SCAN+rVV10": [-0.78, 0.41, 9.8, 10.3, 10.7], "optB88-vdW": [-0.63, 0.37, 10.2, 10.7, 11.0], "RPBE": [-0.43, 0.43, 9.6, 10.2, 10.6], "bonds_at_the_saddle": "O–H 1.61 Å", "log10_prefactor": 14.0}, {"step": "HCOOH* → HCOOH(g)", "rev-vdW-DF2": [0.74, 0.74, 9.2, 10.4, 11.3], "r²SCAN+rVV10": [0.96, 0.96, 6.8, 8.5, 9.6], "optB88-vdW": [0.75, 0.75, 9.0, 10.3, 11.2], "RPBE": [0.06, 0.06, 13.0, 13.1, 13.1], "log10_prefactor": 16.9}, {"step": "HCOOH* → HCO* + OH*", "values": "as above"}], "(MeCp)*": [{"step": "(MeCp)* → cyclo[C(CH2)CHCHCHCH]* + H*", "rev-vdW-DF2": [-0.49, 0.51, 9.1, 9.9, 10.4], "r²SCAN+rVV10": [-0.62, 0.43, 9.9, 10.5, 11.0], "optB88-vdW": [-0.43, 0.61, 8.0, 9.0, 9.6], "RPBE": [-0.32, 0.66, 7.5, 8.5, 9.3], "bonds_at_the_saddle": "C–H 1.38 Å", "log10_prefactor": 14.3}], "cod*": [{"step": "cod* → cyclo[CCH2CH2CHCHCH2CH2CH]* + H*", "rev-vdW-DF2": [-0.43, 0.13, 12.6, 12.6, 12.6], "r²SCAN+rVV10": [-0.46, 0.09, 13.0, 12.9, 12.9], "optB88-vdW": [-0.35, 0.25, 11.3, 11.5, 11.7], "RPBE": [-0.35, 0.22, 11.5, 11.8, 11.9], "bonds_at_the_saddle": "C–H 1.46 Å", "log10_prefactor": 13.7}, {"step": "cod* → cod(g)", "rev-vdW-DF2": [2.07, 2.07, -2.9, 0.9, 3.6], "r²SCAN+rVV10": [2.54, 2.54, -7.9, -3.2, 0.1], "optB88-vdW": [1.95, 1.95, -1.6, 2.0, 4.5], "RPBE": [-0.05, 0.0, 13.0, 13.1, 13.1], "log10_prefactor": 19.2}]}, "the_precursor_alone": {"about": "One dose and purge of the precursor on the clean face at 400 °C, in rev-vdW-DF2's simulation.", "gases_given_off_less_taken_up_per_nm2": {"H2(g)": 7.5, "Ir(MeCp)(cod)(g)": -1.3, "cyclo[C(CH2)CHCHCHCH](g)": 0.049}, "left_on_each_nm2": {"CCHCHC*": 2.9, "CCHCHCHC*": 1.3}, "one_of_its_routes": "Ir(MeCp)(cod)(g) → Ir(s) + CCHCHCHC* + 9/4 CCHCHC* + 23/4 H2(g)", "steps": [{"step": "Ir(MeCp)(cod)(g) → Ir(MeCp)(cod)*", "values": "as above"}, {"step": "Ir(MeCp)(cod)* → Ir(cyclo[CCH2CH2CHCHCH2CH2CH])(MeCp)* + H*", "values": "as above"}, {"step": "Ir(cyclo[CCH2CH2CHCHCH2CH2CH])(MeCp)* → Ir(MeCp)* + cyclo[CCH2CH2CHCHCH2CH2CH]*", "values": "as above"}, {"step": "cyclo[CCH2CH2CHCHCH2CH2CH]* → cyclo[CCH2CH2CHCCH2CH2CH]* + H*", "values": "as above"}, {"step": "cyclo[CCH2CH2CHCCH2CH2CH]* → cyclo[CCH2CH2CHCCHCH2CH]* + H*", "values": "as above"}, {"step": "cyclo[CCH2CH2CHCCHCH2CH]* → cyclo[CCCH2CH2CCHCH2CH]* + H*", "values": "as above"}, {"step": "cyclo[CCCH2CH2CCHCH2CH]* → cyclo[CCCH2CH2CCCH2CH]* + H*", "values": "as above"}, {"step": "cyclo[CCCH2CH2CCCH2CH]* → CCH2CH2CCCH2CHC*", "values": "as above"}, {"step": "CCH2CH2CCCH2CHC* → CCH2CH2CCCHCHC* + H*", "values": "as above"}, {"step": "CCH2CH2CCCHCHC* → CCH2CH2C* + CCHCHC*", "values": "as above"}, {"step": "Ir(MeCp)* → Ir(cyclo[C(CH2)CHCHCHCH])* + H*", "values": "as above"}, {"step": "Ir(cyclo[C(CH2)CHCHCHCH])* → Ir* + cyclo[C(CH2)CHCHCHCH]*", "values": "as above"}, {"step": "cyclo[C(CH2)CHCHCHCH]* → cyclo[C(CH)CHCHCHCH]* + H*", "values": "as above"}, {"step": "cyclo[C(CH)CHCHCHCH]* → cyclo[C(C)CHCHCHCH]* + H*", "values": "as above"}, {"step": "cyclo[C(C)CHCHCHCH]* → cyclo[C(C)CCHCHCH]* + H*", "values": "as above"}, {"step": "cyclo[C(C)CCHCHCH]* → CCHCHCHCC*", "values": "as above"}, {"step": "CCHCHCHCC* → CCHCHCHC* + C*", "values": "as above"}, {"step": "CCH2CH2C* → CCH2CHC* + H*", "values": "as above"}, {"step": "CCH2CHC* → CCHCHC* + H*", "values": "as above"}, {"step": "C* + H* → CH*", "times": "1/2", "values": "as above"}, {"step": "CH* + C* → CHC*", "times": "1/4", "values": "as above"}, {"step": "CHC* + CH* → CHCHC*", "times": "1/4", "values": "as above"}, {"step": "CHCHC* + C* → CCHCHC*", "times": "1/4", "values": "as above"}, {"step": "2 H* → H2*", "times": "23/4", "values": "as above"}, {"step": "H2* → H2(g)", "times": "23/4", "values": "as above"}, {"step": "Ir* → Ir(s)", "values": "as above"}]}, "by_thermodynamics": {"about": "Each reactant's most favourable overall reaction by itself or with the film, whatever its rate, among the calculated solids and this network's gases, by rev-vdW-DF2's free energy at 300 °C.", "Ir(MeCp)(cod)": {"reaction": "Ir(MeCp)(cod)(g) → Ir(s) + 37/4 C(s) + 19/4 CH4(g)", "electronic energy, and free energy at 200, 300 and 400 °C with each gas at 1 bar, in eV": {"rev-vdW-DF2": [-5.68, -8.34, -8.84, -9.31], "r²SCAN+rVV10": [-5.86, -8.53, -9.02, -9.5], "optB88-vdW": [-5.87, -8.53, -9.03, -9.5], "RPBE": [-5.0, -7.67, -8.16, -8.64]}, "agreement": "The functionals agree on the sign at 300 °C, where they differ by up to 0.87 eV, or 10% of its mean size."}, "HCOOH": {"reaction": "HCOOH(g) → 3/4 CO2(g) + 1/4 CH4(g) + 1/2 H2O(g)", "electronic energy, and free energy at 200, 300 and 400 °C with each gas at 1 bar, in eV": {"rev-vdW-DF2": [-0.48, -0.78, -0.84, -0.9], "r²SCAN+rVV10": [-0.51, -0.81, -0.87, -0.93], "optB88-vdW": [-0.5, -0.8, -0.86, -0.92], "RPBE": [-0.62, -0.92, -0.98, -1.04]}, "agreement": "The functionals agree on the sign at 300 °C, where they differ by up to 0.14 eV, or 16% of its mean size."}}, "decomposition_in_the_gas": {"method": "Single points in Gaussian bases in our DFT code, on PBE0-D3(BJ) structures, for the single steps that a search with the learned potential OrbMol-v2 found likeliest. Saddles have transition-state theory's rates, and bonds that break without one a ceiling, from rejoining at every collision. The rates are for 10 Pa of the vapour in 100 Pa of N2, and are forward ones alone, so less is lost where the products rejoin. Surfaces, chains and routes of several steps aren't counted, and can be far faster. Against 5 measured rates of silanes' and aluminium alkyls' eliminations at high pressure, the rates were off by a mean factor of 18.1 in ωB97M-V, 19.8 in PBE0-D3(BJ) and 86.0 in r²SCAN-D4. As free-energy barriers, in ωB97M-V, 8 differences between them of over 0.2 eV (0.68 on average) were 29% off, and 100% had the right sign. So ωB97M-V missed our pass mark (tenfold, with differences under 50% off and 85% right in sign). No transition metal's rate was checked, nor the slowing at low pressure. These rates aren't in the simulation.", "Ir(MeCp)(cod)": {"fastest_at_400_°C": "Ir(MeCp)(cod) → Ir(cyclo[CH2CH2CHCHCH2CHCHCH])(MeCp) + H", "doubts": ["A cyclic diene can pass its hydrogens to the metal and on to another ligand, or lose them as H2, in several steps, which the total lacks."], "log10 of a ceiling on the calculated channels' forward rate per second at 200, 300 and 400 °C": {"ωB97M-V": [-23.8, -17.2, -12.4], "PBE0-D3(BJ)": [-21.4, -15.3, -10.9], "r²SCAN-D4": [-20.0, -14.2, -10.0], "ωB97M(2)": [-23.6, -16.8, -12.2]}}, "HCOOH": {"fastest_at_400_°C": "HCOOH → H2O + CO", "log10 of the calculated channels' forward rate per second at 200, 300 and 400 °C": {"ωB97M-V": [-18.4, -13.1, -9.4], "PBE0-D3(BJ)": [-18.0, -12.8, -9.1], "r²SCAN-D4": [-16.7, -11.7, -8.2], "ωB97M(2)": [-18.3, -13.0, -9.3], "CCSD(T)": [-18.4, -13.1, -9.3]}}}}, "simulated_growth": {"about": "Simulated every 25 °C. Growth is the metal's atoms a nm² in the last cycle, and counts from 0.15. It's unlimited, as in chemical vapour deposition, if it's over 30 or if a dose of the precursor by itself still deposits over a quarter as much after 200 to 1,900 s of it, on the shared steps, which lack any traps or routes that this cycle's add. That deposit may then still be changing, by tenfold or more. What one reactant deposits otherwise is named at about that share, and etching is a net loss of the metal. Such rates assume an endless supply of gas. Self-limited growth needn't be saturated, since the cycle may clear the residues that stop a reactant by itself. A window is where growth is self-limited, the metal's share of the deposit is within 9 at.% of the film's, the precursor doesn't go on depositing with its residues, and no foreign solid is named. One is named only if it's favoured at the end of every dose (in unlimited growth, of the precursor's), among the elements and the incomplete set of compounds, nearly all binary, that were calculated. The face also has to hold over one atom a nm² of each of its foreign elements, even if only in whole ligands, so a solid may be favoured within a window too. Of several, the one that gains most for each of its atoms is named, though another may be more stable. Where the cycles swing, and no solid passes that test in all of them, one that passes it in over half of them is named. Wherever growth passed those tests as self-limited, up to five cycles were also run with the precursor's dose 100 times as long, and likewise with that of any co-reactant with Al or Zn. The precursor's part of a deposit is its metal, and that co-reactant's is all the rest. Unless that part was then under 4.5 atoms a nm², or under 7.5 times the usual growth, whole runs followed with the dose 10 and 100 times as long, and one that swings gives its mean. A rise from one length to the next is steep if each usual dose's length adds over 0.15 atoms a nm², and over a quarter of the usual growth. Growth doesn't count as self-limited where that part passes 45 atoms a nm² (80 for the precursor on a metal, with a co-reactant of Si or B, or with one of Al or Zn where the precursor alone deposits under 0.15) with or after a steep rise, even if it then levels off. Where the hundredfold dose gave under 45, but over 13.5 and over 22.5 times the usual growth, a dose 1,000 times as long was run too, which counts only if its own rise is steep. All those runs start from the clean face, which a longer dose can poison sooner, so a rise can be missed. The amounts are given up to 400 °C, and not for the further runs. All four functionals put every checked deposition from a halide, a carbonyl or RuO4 too far uphill, by about half of its enthalpy's mean size, so a lack of growth, or etching, may be false even where they agree.", "doubt": "The precursor's carbon has no sink in the model's main runs, so any that stays shuts the face, and limits the growth by assumption. A lack of deposition by the precursor alone, or a window's upper end, is therefore no sign that it's stable. In the other limit, if its carbon can also become graphite with no barrier, which may be too easy, the precursor alone first goes on depositing at 400 °C in rev-vdW-DF2. Only bare C atoms and chains become graphite, so any other fragments can jam the face, and delay that by over 100 K. ", "rev-vdW-DF2": {"outcomes": {"50 °C": "no growth of Ir", "75 to 500 °C": "no growth of Ir, with solid C favoured", "525 to 650 °C": "self-limited growth"}, "°C": [100, 150, 200, 250, 300, 350, 400], "Ir in a cycle": [0, 0, 0, 0, 0, 0, 0], "Ir from the precursor alone, with no sink for its carbon": [0, 0, 0, 0.013, 0, 0, 0], "Ir from the precursor alone, if its residues can form solids, and its carbon graphite, with no barrier": [0, 0, 0, 0.013, 0, 0, 0.7], "where_the_layer_swings_from_cycle_to_cycle_so_that_the_last_ones'_mean_is_given": "500 °C", "C left in broken ligands by its first dose": [12, 12, 12, 12, 15, 18, 18], "at_400_°C_where_the_cycles_give_no_growth": {"left_on_each_nm2": {"CCHCHC*": 3.0, "CCHCHCHC*": 1.3, "O*": 0.086}}}, "r²SCAN+rVV10": {"outcomes": {"50 to 450 °C": "no growth of Ir, with solid C favoured", "475 °C": "self-limited growth, with solid C favoured", "500 to 575 °C": "no growth of Ir, with solid C favoured", "600 °C": "self-limited growth, with solid C favoured", "625 to 650 °C": "self-limited growth"}, "°C": [100, 150, 200, 250, 300, 350, 400], "Ir in a cycle": [0, 0, 0, 0, 0, 0, 0], "Ir from the precursor alone, with no sink for its carbon": [0, 0, 0, 0, 0, 0, 0], "Ir from the precursor alone, if its residues can form solids, and its carbon graphite, with no barrier": [0, 0, 0, 0.005, 0, 0, 0.67], "where_the_layer_swings_from_cycle_to_cycle_so_that_the_last_ones'_mean_is_given": "500 to 600 °C", "C left in broken ligands by its first dose": [12, 12, 12, 12, 13, 18, 18], "at_400_°C_where_the_cycles_give_no_growth": {"left_on_each_nm2": {"CCHCHC*": 2.9, "CCHCHCHC*": 1.3, "O*": 0.29}, "most_limiting_step": "None was found within a few cycles, but making CHCHC* → CHC* + CH* ten times faster both ways helps later. Over the last 20 of 200 more cycles the mean growth is 5e-05 with that haste, and 1.8e-05 without. No other step was followed so long."}}, "optB88-vdW": {"outcomes": {"50 to 450 °C": "no growth of Ir, with solid C favoured", "475 to 650 °C": "self-limited growth"}, "°C": [100, 150, 200, 250, 300, 350, 400], "Ir in a cycle": [0, 0, 0, 0, 0, 0, 0], "Ir from the precursor alone, with no sink for its carbon": [0, 0, 0, 0.015, 0, 0, 0], "Ir from the precursor alone, if its residues can form solids, and its carbon graphite, with no barrier": [0, 0, 0, 0.017, 0, 0, 0], "where_the_layer_swings_from_cycle_to_cycle_so_that_the_last_ones'_mean_is_given": "450 °C", "C left in broken ligands by its first dose": [12, 12, 12, 13, 19, 20, 20], "at_400_°C_where_the_cycles_give_no_growth": {"left_on_each_nm2": {"CCHCHC*": 2.3, "CCHCHCHC*": 1.4, "CCH2CH2CCCHCHC*": 0.44, "O*": 0.39}}}, "RPBE": {"outcomes": {"50 to 650 °C": "no growth of Ir"}, "°C": [100, 150, 200, 250, 300, 350, 400], "Ir in a cycle": [0, 0, 0, 0, 0, 0, 0], "Ir from the precursor alone, with no sink for its carbon": [0, 0, 0, 0, 0, 0, 0], "Ir from the precursor alone, if its residues can form solids, and its carbon graphite, with no barrier": [0, 0, 0, 0, 0, 0, 0], "C left in broken ligands by its first dose": [0, 0, 0, 0, 0, 0, 0], "at_400_°C_where_the_cycles_give_no_growth": {"left_on_each_nm2": {}, "most_limiting_step": "Ir(MeCp)(cod)* → Ir(cyclo[C(CH2)CHCHCHCH])(cod)* + H*, in the dose and purge of Ir(MeCp)(cod). Its barrier on the bare face is 0.61 eV. Made ten times faster both ways, it raises the growth a few cycles later from 2.9e-08 to 2.9e-07, the most of 48 tried that pile up no residue. Over the last 20 of 200 more cycles the mean growth is 2.9e-07 with that haste, and 2.9e-08 without."}}, "rev-vdW-DF2, if every adsorbate crowds every other": {"50 °C": "no growth of Ir", "75 to 375 °C": "no growth of Ir, with solid C favoured", "400 to 425 °C": "self-limited growth, with solid C favoured", "450 to 650 °C": "self-limited growth"}}, "one_simulated_cycle": {"about": "Cycle 3 of rev-vdW-DF2's simulation at 525 °C, on each nm². Only the largest amounts are given.", "doses": [{"dose": "Ir(MeCp)(cod)", "gases_given_off_less_taken_up": {"H2(g)": 7.5, "Ir(MeCp)(cod)(g)": -1.3}, "left_after_its_purge": {"CCHCHC*": 3.3, "CCHCHCHC*": 0.95}}, {"dose": "HCOOH", "gases_given_off_less_taken_up": {"HCOOH(g)": -1300000, "H2(g)": 1200000, "CO2(g)": 1200000, "CO(g)": 12000, "H2O(g)": 12000}, "left_after_its_purge": {}}]}, "simulated_window_up_to_400_°C": {"rev-vdW-DF2": "none", "r²SCAN+rVV10": "none", "optB88-vdW": "none", "RPBE": "none", "agreement": "No functional has one.", "rev-vdW-DF2, if every adsorbate crowds every other": "none", "solids_within_a_cycle": "At 525 °C rev-vdW-DF2 favours solid C after Ir(MeCp)(cod), by 0.93 eV an atom. The model keeps such atoms on top, for another dose to remove, so a real film may be less pure, or that solid."}}